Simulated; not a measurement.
{"formula": "Ir0.254Pd0.746", "space_group": "Fm-3m", "property": "random alloy", "of": {"alloy": "Ir1-xPdx", "x": 0.746}, "method": {"name": "r²SCAN on a special quasirandom cell of 63 atoms, at 0 K and without the entropy of mixing", "program": "The DFT code, and icet 4.0 for the arrangement", "known_error": "In our tests on six alloys of two metals, the mixing energy missed the measured or fitted one by 17 meV per atom on average, and by 48 in Cu–Au."}, "notes": ["The cell's spins were started in the ferromagnetic order that was found for Pd. No other start was tried, so a lower state may exist, and a real alloy's spins may be disordered. The mixing energy is taken from each end member's own lowest state, which for Ir has no moments.", "In our tests on metals, r²SCAN made strong magnets' moments 14% too large on average, and gave moments to many that have no magnetic order, which can also shift a mixing energy.", "Spin–orbit coupling is left out, though it is strong on Ir, and can change or remove the moments, and with them the order and any gap.", "The distances are means over each shared site's 12 nearest atoms.", "The formation energy is relative to fcc Pd (ferromagnetic in r²SCAN, unlike the real metal; the moments lower it by about 10 meV per atom) and fcc Ir.", "Our list of phases has no other structure of this formula, so none was compared."], "values": {"mixing_energy_meV_per_atom": 93.2, "interaction_parameter_eV_per_shared_site": 0.492, "formation_energy_eV_per_atom": 0.093, "net_spin_moment_μB_per_atom": 0.13, "mean_sizes_of_spin_moments_in_atomic_spheres_μB": {"Pd": 0.1, "Ir": 0.21}, "density_g_per_cm3": 14.5, "volume_Å3_per_atom": 14.68, "volume_above_vegards_law_percent": -0.6, "mean_nearest_neighbour_distances_Å": {"Ir–Ir": 2.68, "Ir–Pd": 2.75, "Pd–Pd": 2.76}}, "structure": {"cell": {"a": 3.887}, "sites": [[{"Ir": 0.254, "Pd": 0.746}, "4a", 0, 0, 0]], "relaxed_in": "r²SCAN", "starting_structure": "one between the relaxed Ir and Pd, both begun in the structure of Ir, which is a measured one from the Crystallography Open Database"}, "ground_state": {"method": "r²SCAN", "program": "dft", "energy_above_hull_meV_per_atom": 93}, "notes_on_the_results": {"notes": ["The mixing energy takes the end members on the cell's own k-points, and would be 93.1 meV per atom with them on their usual meshes. In our tests on small cells of metals, the k-points left errors of up to 4 meV per atom in the mixing energy.", "The structure is the supercell's average, in Ir's symmetry, and the atoms lie up to 0.12 Å from its sites. A learned potential took the relaxation's first steps, and DFT finished it."]}, "run_times": {"this_property": ["r²SCAN single point, 16 runs: from 1 s (1 atom, 16×16×16 k-mesh, light settings) to 3.4 min (1 atom, 7,560 k-points, spin-polarised) on 4 vCPUs, summing to 5.6 min.", "r²SCAN single point (63 atoms, 120 k-points, spin-polarised): 2.2 h on 32 vCPUs (AMD EPYC).", "r²SCAN relaxation, 5 runs (1 atom): from 4 s (18×18×18 k-mesh, 5 steps) to 17 s (24×24×24 k-mesh, spin-polarised, 4 steps) on 4 vCPUs (AMD EPYC), summing to 51 s.", "r²SCAN relaxation (63 atoms, 48 k-points, spin-polarised, 4 steps): 78 min on 16 vCPUs (AMD EPYC).", "r²SCAN single point with band energies, 2 runs (1 atom, bands at 413 k-points): 2 s (14×14×14 k-mesh) and 10 s (24×24×24 k-mesh, spin-polarised) on 4 vCPUs.", "r²SCAN single point with density of states (1 atom, 21×21×21 k-mesh): 2 s on 4 vCPUs (AMD EPYC).", "r²SCAN+SOC single point with density of states (1 atom, 21×21×21 k-mesh): 8 s on 4 vCPUs (AMD EPYC).", "The learned potential PET-MAD, first guess at the structure, which DFT may not use (1 atom): 13 s on 4 vCPUs (AMD EPYC).", "The learned potential PET-OMat, relaxations of the shaken end members, with the choice of their supercell (63 atoms): 38 s on 4 vCPUs (AMD EPYC).", "icet and the learned potential PET-OMat, search for a special quasirandom structure, and its relaxation to start DFT from (63 atoms): 27 s on 4 vCPUs (AMD EPYC).", "Together these used 93 vCPU-hours.", "Of these, the runs added for a random alloy's supercell used 93 vCPU-hours.", "Its runs, timed or not, include those on its pure end members."]}}